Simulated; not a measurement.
{"formula": "RbNbO3", "space_group": "P4mm", "property": "point defect", "of": {"defect": "Ti on Nb's site"}, "method": {"name": "r²SCAN supercell at one k-point, searched from several starting structures in PBEsol, relaxed in VASP, given its energies by single points in our DFT code, corrected for its size, and set against HSE06's band edges", "program": "VASP 6.6.1 for the supercells' structures, with our DFT code for their energies, our DFT code for the band edges and the permittivity, and pydefect 0.10.1 for the correction", "known_error": "Twenty-four acceptors' levels were 0.26 eV from measured ones on average, and mostly too deep, and localised holes were up to 0.8 eV too deep; formation energies were 0.5 eV off for Schottky and Frenkel pairs, nearly all in halides, and a like calculation of neutral oxygen vacancies was 0.8 eV off. All those tests but the oxygen vacancies' had VASP's energies for the supercells, and not our DFT code's. The cells weren't relaxed again in our DFT code, which would usually change the energies only slightly."}, "notes": ["Charges from +1 to −1 were calculated, in a supercell of 50 atoms whose images lie 10.2 Å apart. There, at one mean-value k-point, away from Γ, VASP relaxed ten defect structures with PBEsol, and then, with r²SCAN, the best at each charge that the defect held. A relaxation stops, often at its first step in the second functional, once it is predicted to gain under 4 meV more in the first or 8 meV in the second, and that gain is counted. One that runs out of steps may have up to 50 meV left. The size correction (after Kumagai and Oba) uses a static permittivity of 6 to 42 by axis.", "Where Ti has a partly filled d or f shell, its levels are less sure, since r²SCAN misplaces such a shell.", "Only the nearest neighbours are listed, so longer bonds may be left out. In such a compound of Nb, HSE06's gap may be too wide as well as too narrow, and the levels' depths err with it. The edges' error also passes into the formation energies of charged states, and of those with a shallow or localised carrier.", "The remaining notes are on the crystal's structure and ground state.", "The measured crystal that matches it was made under high pressure, and may be only metastable at normal pressure.", "A real form can lie above another if it is made at high pressure or temperature. DFT can also misrank two forms, as r²SCAN puts rutile above anatase, and hcp Co above bcc.", "The gap in r²SCAN is typically 20 to 30% too narrow, by our tests."], "caution": "Some of these results are doubtful; see the notes after them.", "values": {"host_band_gap_eV": 3.06, "stable_charges": null, "transition_levels": [{"charges": "0/-1", "above_valence_band_eV": null, "below_conduction_band_eV": null}], "formation_energy_with_fermi_level_at_valence_band_top_eV": {"+1": null, "0": 1.32, "-1": 1.96}, "formation_energy_with_fermi_level_in_mid_gap_eV": 0.43, "growth_for_these_energies": {"favours_the_defect": "most", "chemical_potentials_from_elements_at_0_K_eV": {"Ti": -8.1, "Nb": -8.02}, "in_equilibrium_with": ["O₂ gas at 1000 K and 1 bar", "solid Rb₂Ti₂O₅ (structure by analogy)"]}, "unpaired_electrons": {"0": 1, "-1": 0}}, "structure": {"cell": {"a": 3.837, "c": 5.506}, "sites": [["Rb", "1a", 0, 0, 0], ["Nb", "1b", 0.5, 0.5, 0.5083], ["O", "1b", 0.5, 0.5, 0.1854], ["O", "2c", 0.5, 0, 0.5974]], "relaxed_in": "r²SCAN", "starting_structure": "a measured one from the Crystallography Open Database"}, "ground_state": {"method": "r²SCAN", "program": "our DFT code", "energy_above_hull_meV_per_atom": 19, "magnetic_order": "none"}, "notes_on_the_results": {"notes": ["Aligned by the mean electrostatic potential, HSE06's valence-band top lies 0.70 eV below r²SCAN's, and its conduction-band bottom 0.30 eV above r²SCAN's, whose gap is 2.07 eV with the supercell's settings. Unless it is said below, a deep level stays put while those edges move, so its depth changes by that edge's shift.", "The formation energies and levels are from single points in our DFT code with r²SCAN, at the same k-point, on the structures that VASP relaxed: the perfect cell's and the defect's at charges of +1 and −1, and also as the trapped hole distorts it. The elements' energies are our DFT code's too, as the chemical potentials are. The structures, the spins, the orbitals that decide which states count and the relaxation that follows a capture are VASP's. So are r²SCAN's own gap and band edges above, and the energy by which the perfect crystal traps a carrier, which therefore compares only roughly with the energies here.", "At the level (0/−1) the hole is localised on a single O (one with 1 Nb, 2 Rb and 1 Ti neighbours). Its energy is taken from the orbital that it empties, in the distorted cell with that orbital filled, since r²SCAN would spread it out, and moves with the valence-band top from r²SCAN to HSE06. In our tests holes that spread this far over their neighbours came out 0.2 to 0.3 eV too deep in a cell of the usual size. It isn't known whether the defect can turn positive, since no starting structure put a second hole into the first one's distortion.", "At a charge of −1, it has 5 O at 1.72 to 1.98 Å, where Nb had 5 O at 1.78 to 1.98 Å. At a charge of 0 the defect has the localised hole. 50% of its orbital is on one O, with 31% in all on four more O nearby. The first O's bond to Nb, of 1.94 Å, lengthens by 0.12 Å, its bond to Ti, of 1.97 Å, lengthens by 0.07 Å, and its 2 bonds to Rb, of 2.93 Å, lengthen by 0.01 Å.", "At a charge of +1 it or the atoms near it can rearrange, but the best such structure that was found didn't come out stable: it has 5 O at 1.81 to 1.97 Å, where Nb had 5 O at 1.78 to 1.98 Å, and one O atom has moved 1.2 Å off its site, and two O have formed a bond of 1.51 Å.", "The following capture's numbers are only for information, and aren't settled, since the carrier is loosely trapped, and in GaN such a one's emission came out 0.8 eV too low. At a charge of 0 the defect can capture an electron from the conduction-band bottom, which frees 2.42 eV. The atoms then move, by 2.1 amu^½ Å in mass-weighted distance, and give 0.90 eV to phonons, so the emission peaks at 1.52 eV. Of that relaxation, 0.41 eV is the correction for the cell's size, mostly for the ions' polarisation beyond it. The motion and its forces are only those within the cell. By the forces that set off that motion, the phonons' mean energy is 63 meV, and so the Huang–Rhys factor is 14. That makes the band 0.56 eV wide at half its height in the cold, and 0.61 eV at 300 K. The two states' parabolas cross 0.64 eV up, which is the classical barrier to capture without light. Any error in HSE06's gap passes into these energies.", "By this method a hole also traps itself in the perfect crystal, by 0.35 eV, so no more than the rest of its depth binds it to the defect.", "O₂ is taken as no richer than at 1000 K and 1 bar, and all else is at 0 K. With the Fermi level less than 1.10 eV below the conduction-band bottom its energy is below zero, so it would form until it had pushed the Fermi level back.", "With two or more holes, this defect may have a lower structure than the search found, since two O atoms can then bond, and not every pair was tried. So the values that this is likeliest to change aren't given, and the others are for the structures that were found.", "The remaining notes are on the crystal's structure and ground state.", "The crystal's relaxation moved far from the starting structure.", "Its volume ends 17% larger and its cell's c ends 28% longer than in the measured structure from which it began, which is beyond the usual error.", "The crystal lies 19 meV per atom above another structure of this formula, a measured one (COD 1530739) in space group P-1."]}, "run_times": {"this_property": ["Our DFT code, r²SCAN single point (5 atoms, 100 k-points): 6 s on 4 vCPUs (Intel Xeon).", "Our DFT code, HSE06 single point with band energies (5 atoms, 108 k-points, bands at 2 k-points): 11 s on 16 vCPUs (AMD EPYC).", "Our DFT code, r²SCAN single point with band energies (5 atoms, 216 k-points, bands at 4 k-points): 11 s on 4 vCPUs (Intel Xeon).", "Our DFT code, r²SCAN DFPT Γ-point phonons, permittivity and Born charges with their ground state (5 atoms, 100 k-points, further k-points of its own for the field's response): 63 s on 4 vCPUs (Intel Xeon).", "pydefect, finite-size charge corrections, 16 runs: 2 to 4 s each on 4 vCPUs, summing to 37 s.", "Our DFT code, r²SCAN single point, 4 runs (50 atoms, 1 k-point): from 14 s to 40 s (charged cell) on 4 vCPUs (Intel Xeon), summing to 1.8 min.", "Our DFT code, r²SCAN single point with band energies (5 atoms, 216 k-points, bands at 20 k-points): 18 s on 4 vCPUs (Intel Xeon).", "Its runs, timed or not, include those on the perfect crystal, and any on an element, but not those behind its hull of competing phases."]}}